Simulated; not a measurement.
{"formula": "La2Cu2Sn", "space_group": "Cmmm", "property": "optical response and colour of a metal", "method": {"name": "r²SCAN", "program": "dft", "known_error": "In our tests on 21 metals, its reflectance near 633 nm missed the measured one by 4 percentage points in the median, but by 19 to 28 in copper, TiN and AuAl₂, and in an earlier test by 38 in VN."}, "notes": ["The spectrum is that of independent particles, without local fields or spin–orbit coupling. The free electrons' damping isn't calculated, but taken as 0.1 eV. The transitions between bands are smeared by 0.1 eV, and their lifetimes, which would smooth peaks and dips, are left out.", "A reflectance is a flat surface's at normal incidence, and the colour is that of its mirror reflection in daylight. They and ε are means over polarisations. The film is free-standing and has that mean ε, and the sunlight is AM1.5G. The sphere is far smaller than the wavelength, and a value for a range is a mean over photon energy.", "r²SCAN puts the filled d bands of Cu too high, so any transitions from them begin too low, in a true metal by some tenths of an eV. r²SCAN misplaces the f levels of La, so the transitions from or to them are unreliable.", "The lowest plasmon is taken as the first energy at which ε₁ rises through zero with an ε₂ under 2, or under 5 if that zero is sharp. The strongest peak of energy loss can lie far higher. Over 8 eV ε₁ often grazes zero, so the plasmon can be many eV wide, and another zero could have counted. Its energy hasn't been tested against measurement."], "structure": {"cell": {"a": 4.455, "b": 14.113, "c": 3.863}, "sites": [["La", "4i", 0, 0.1286, 0], ["Cu", "4j", 0, 0.2959, 0.5], ["Sn", "2c", 0.5, 0, 0.5]], "relaxed_in": "r²SCAN", "starting_structure": "a calculated one from the Alexandria database"}, "values": {"unscreened_plasma_energy_of_free_electrons_eV": 3.65, "least_unscreened_plasma_energy_over_polarisations_eV": 2.96, "polarisation_of_plasmon_and_onset": "along c", "lowest_plasmon_eV": 12.17, "interband_onset_eV": null, "reflectance_percent": {"450 nm": 51, "550 nm": 49, "633 nm": 49, "650 nm": 49}, "permittivity_at_633_nm": {"ε1": 1.2, "ε2": 16}, "interband_ε2": {"0.5 eV": 70, "0.75 eV": 54, "1 eV": 34, "1.25 eV": 19, "1.5 eV": 15, "2 eV": 16, "3 eV": 11, "5 eV": 6.9}, "colour_CIELAB": {"L*": 76, "a*": 0, "b*": -2, "C*": 2}, "sunlight_absorbed_by_an_opaque_piece_percent": 42, "daylight_through_a_10_nm_film_percent": 28, "width_of_hyperbolic_range_eV": 0.0, "absorption_of_a_small_sphere_in_water_um2_per_um3": {"400 to 700 nm": 18, "700 to 1350 nm": 7.3}, "mean_interband_ε2_from_800_to_2500_nm": 36}, "ground_state": {"method": "r²SCAN", "program": "dft", "energy_above_hull_meV_per_atom": 53, "magnetic_order": "none"}, "notes_on_the_results": {"notes": ["The free electrons' plasma energy is 3.65 eV (3.1 along a, 3.0 along b and 4.7 along c). The plasmon is given for light polarised along c, where the crystal conducts best. That polarisation's ε₁ first rises through zero at 1.92 eV, but with an ε₂ of 12 that is too damped to count as a plasmon. The lowest zero that is sharp, or has little loss, is the plasmon at 12.17 eV.", "For light polarised along c, the ε₂ of the transitions between bands is already over 1 at 0.3 eV, the lowest energy that is looked at, so no onset is given. A clear window, in which it stays under 1 just above the plasmon, is looked for only where the plasmon lies under 5 eV.", "At 633 nm, depending on the polarisation, it reflects 50% along a, 51% along b and 45% along c, a contrast of 6 points.", "The absorption of a small sphere of it in water has no strong, clear peak between 0.5 and 5 eV, but rises to 74 μm² per μm³ by 5 eV. The sphere's plasmon needs ε₁ near −3.5 and a small ε₂.", "From 2.06 eV to 3.17 eV, ε₁ is negative for one polarisation and positive for another, and that is the widest of several such stretches. But to count as hyperbolic it has to be larger in size than ε₂ in both, and no such range is 0.05 eV wide. Within that stretch it comes nearest at 2.88 eV, where ε is −4.5 + 9.3i along a, −6.3 + 16i along b and 2.8 + 11i along c."]}, "run_times": {"this_property": ["r²SCAN single point with independent-particle optics (5 atoms, 480 k-points, 120-point k-mesh for the optics, 98 bands, k·p interpolation between the k-points): 60 s on 4 vCPUs (AMD EPYC)."]}}